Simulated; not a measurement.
{"formula": "HgBeTe2", "space_group": "Cm", "property": "Seebeck coefficient against doping and temperature", "of": {"carriers": "holes"}, "method": {"name": "Boltzmann equation at a constant relaxation time, on HSE06's bands with spin–orbit coupling, as our own script fitted them to its levels and r²SCAN's", "program": "The DFT code and BoltzTraP2 26.3.1", "known_error": "In our tests on 16 doped crystals with gaps under 1 eV in r²SCAN, it missed 66 measured coefficients by 20 μV/K in the median, and nine in ten by under 70."}, "notes": ["BoltzTraP2 interpolated the bands from 463 k-points that symmetry leaves distinct, and misses further points near the edges by about 2 meV.", "Each mass is that of one parabolic band with as many holes and the same conductivity or Seebeck coefficient.", "The values without an axis are for grains of all orientations side by side. In so low a symmetry the axes are the conductivity's principal ones, which are found anew at each doping and temperature.", "While one sign of carrier conducts, the coefficient depends on how the relaxation time changes with energy, and not on its length. The second set of values has scattering in proportion to the density of states, which in doped crystals missed measurements by more, nearly always falling short, and sometimes had the wrong sign.", "Doping only moves the Fermi level in the static crystal's bands, which is crude at 10²¹ per cm³. Phonon drag and polarons are left out, and whether the crystal can be so doped or so heated isn't calculated.", "The remaining notes are on the crystal's structure and ground state.", "Without spin–orbit coupling, a narrow gap in r²SCAN+rVV10 of a compound of Sb, Te, Hg or Tl can be too wide as well as too narrow.", "With spin–orbit coupling a gap in r²SCAN+rVV10 is usually too narrow, so it needn't be nearer the real one than the gap without."], "caution": "Some of these results are doubtful; see the notes after them.", "values": {"net_doping_per_cm3": [1e+18, 1e+19, 1e+20, 1e+21], "seebeck_coefficient_microvolt_per_K": {"300 K": [348, 170, 66, 29], "600 K": [468, 278, 132, 55], "900 K": [551, 357, 190, 77]}, "seebeck_coefficient_with_scattering_by_density_of_states_microvolt_per_K": {"300 K": [275, 101, 17, 9], "600 K": [377, 188, 49, 18], "900 K": [446, 252, 89, 25]}, "seebeck_coefficient_by_axis_microvolt_per_K": {"best conducting": {"300 K": [350, 170, 61, 31], "600 K": [463, 272, 124, 57], "900 K": [543, 348, 182, 79]}, "second": {"300 K": [350, 176, 73, 22], "600 K": [478, 288, 139, 44], "900 K": [556, 362, 190, 66]}, "third": {"300 K": [333, 162, 77, 34], "600 K": [477, 291, 162, 64], "900 K": [584, 391, 228, 88]}}, "conductivity_over_relaxation_time_1e18_per_ohm_m_s": {"300 K": [0.1, 0.92, 6.5, 43], "600 K": [0.078, 0.75, 6.1, 42], "900 K": [0.065, 0.63, 5.6, 40]}, "conductivity_over_relaxation_time_by_axis_1e18_per_ohm_m_s": {"best conducting": {"300 K": [0.2, 1.9, 13, 74], "600 K": [0.15, 1.5, 11, 72], "900 K": [0.12, 1.2, 10, 69]}, "second": {"300 K": [0.069, 0.64, 5.0, 33], "600 K": [0.057, 0.55, 4.8, 31], "900 K": [0.049, 0.48, 4.4, 29]}, "third": {"300 K": [0.032, 0.28, 2.0, 22], "600 K": [0.024, 0.23, 2.0, 22], "900 K": [0.022, 0.22, 2.1, 21]}}, "undoped_seebeck_coefficient_microvolt_per_K": {"900 K": -119}, "undoped_seebeck_coefficient_with_scattering_by_density_of_states_microvolt_per_K": {"900 K": 130}, "undoped_seebeck_coefficient_by_axis_microvolt_per_K": {"best conducting": {"900 K": 219}, "second": {"900 K": -545}, "third": {"900 K": 88}}, "undoped_conductivity_over_relaxation_time_1e18_per_ohm_m_s": {"900 K": 0.0011}, "undoped_conductivity_over_relaxation_time_by_axis_1e18_per_ohm_m_s": {"best conducting": {"900 K": 0.0015}, "second": {"900 K": 0.0014}, "third": {"900 K": 0.00036}}, "undoped_carriers_of_each_sign_per_cm3": {"900 K": 7700000000000000.0}, "fermi_level_below_the_valence_band_top_eV": {"300 K": [-0.04, 0.04, 0.17, 0.48], "600 K": [-0.15, -0.02, 0.15, 0.47], "900 K": [-0.29, -0.1, 0.11, 0.45]}, "conductivity_mass_in_electron_masses": {"300 K": [0.28, 0.3, 0.43, 0.66], "600 K": [0.36, 0.37, 0.46, 0.68], "900 K": [0.44, 0.44, 0.51, 0.71]}, "seebeck_mass_in_electron_masses": {"300 K": [0.32, 0.34, 0.48, 0.98], "600 K": [0.41, 0.43, 0.55, 0.93], "900 K": [0.52, 0.53, 0.63, 0.89]}, "highest_power_factor_over_relaxation_time_1e10_W_per_m_K2_s": {"300 K": 4.7, "600 K": 15, "900 K": 27}, "doping_at_that_power_factor_per_cm3": {"300 K": 6e+20, "600 K": 5e+20, "900 K": 5e+20}, "seebeck_coefficient_at_that_power_factor_microvolt_per_K": {"300 K": 42, "600 K": 77, "900 K": 108}, "with_a_coefficient_of_at_least_100_microvolt_per_K": {"highest_power_factor_over_relaxation_time_1e10_W_per_m_K2_s": {"300 K": 2.9, "600 K": 13}, "doping_at_that_power_factor_per_cm3": {"300 K": 3e+19, "600 K": 2e+20}, "seebeck_coefficient_at_that_power_factor_microvolt_per_K": {"300 K": 105, "600 K": 101}}, "gap_of_these_bands_eV": 1.37}, "structure": {"cell": {"a": 14.12, "b": 4.239, "c": 7.535, "beta": 98.85}, "sites": [["Hg", "2a", 0, 0, 0], ["Hg", "2a", 0.2409, 0, 0.722], ["Be", "2a", 0.4896, 0, 0.47], ["Be", "2a", 0.7483, 0, 0.2392], ["Te", "2a", 0.2015, 0, 0.0754], ["Te", "2a", 0.4415, 0, 0.7651], ["Te", "2a", 0.6643, 0, 0.5006], ["Te", "2a", 0.9237, 0, 0.3214]], "relaxed_in": "r²SCAN+rVV10", "starting_structure": "a calculated one from the Alexandria database"}, "ground_state": {"method": "r²SCAN+rVV10", "program": "dft", "energy_above_hull_meV_per_atom": 35, "magnetic_order": "none"}, "notes_on_the_results": {"notes": ["The bands are r²SCAN's, corrected by a fit to HSE06's own levels at 43 k-points. Near the edges the fit misses a point that is left out of it by about 6 meV, on average.", "The bands have a gap of 1.37 eV, against a gap of 0.98 eV in r²SCAN with spin–orbit coupling.", "Within 0.3 eV of their top, the valence bands have maxima at Γ (one valley) and at Γ (one valley, 0.28 eV lower).", "The undoped values hang on the gap, and the coefficient above all on the assumption that electrons and holes have the same relaxation time. At 900 K the two sets disagree even in its sign, so the bands alone don't settle it. At 900 K they hold only for a perfect crystal, since a real one's defects can outnumber so few carriers. At 300 and 600 K the gap is too wide for the sums to give them.", "The highest power factor is sought among the dopings of 10¹⁷ to 10²¹ per cm³ that give the coefficient the carriers' own sign, and leave the Fermi level within 0.5 eV of the gap. At 300 and 600 K its coefficient is under 100 μV/K in size, so the carriers' own conduction of heat would leave a poor thermoelectric."]}, "run_times": {"this_property": ["r²SCAN single point, 2 runs (8 atoms): 12 s (48 k-points) and 28 s (200 k-points) on 4 vCPUs (Intel Xeon).", "r²SCAN single point with band energies, 2 runs (8 atoms, 48 k-points): 31 s (bands at 97 k-points) and 39 s (bands at 17 k-points) on 4 vCPUs (Intel Xeon).", "r²SCAN+SOC single point with band energies, 7 runs (8 atoms, 48 k-points): from 13 s (bands at 7 k-points) to 60 s (bands at 93 k-points) on 16 vCPUs (Intel Xeon), summing to 4.0 min.", "Gaussian-process model of a hybrid's correction to the bands, 3 runs: 2 to 3 s each on 4 vCPUs (Intel Xeon), summing to 8 s.", "HSE06+SOC single point with band energies, 2 runs (8 atoms, 16 k-points, light settings): 2.5 min (bands at 16 k-points) and 4.3 min (bands at 20 k-points) on 16 vCPUs (Intel Xeon).", "BoltzTraP2, band interpolation and Boltzmann transport (8 atoms, 14 bands, 463 irreducible k-points): 30 s on 4 vCPUs (Intel Xeon).", "BoltzTraP2, band interpolation and search for valleys (8 atoms, 14 bands, 463 irreducible k-points): 25 s on 4 vCPUs (Intel Xeon).", "Together these used 3.1 vCPU-hours."]}}